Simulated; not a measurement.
{"formula": "GaAl2Te3", "space_group": "C2/m", "property": "effective masses", "method": {"name": "r²SCAN+rVV10 without spin–orbit coupling or phonons, as the bare bands' conductivity masses, averaged over each edge's carriers at 300 K", "program": "The DFT code and BoltzTraP2 26.3.1", "known_error": "In our tests against HSE06 with spin–orbit coupling, r²SCAN's mean masses were 8% off for the electrons of 12 semiconductors and 13% off for the holes of nine, which were mostly too light."}, "notes": ["A carrier's mass is the harmonic mean over directions.", "The distance to the next band is the least at one k-point, among the states within 0.1 eV of the edge.", "Spin–orbit coupling on its heavy atoms can change the masses markedly.", "Coordinates of k are in the reciprocal axes of the conventional cell.", "The remaining notes are on the crystal's structure and ground state.", "The gap in r²SCAN+rVV10 is typically 20 to 30% too narrow, by our tests."], "values": {"electron_mass_mₑ": 0.47, "electron_masses_by_direction_mₑ": {"at 3° from the normal to the ab plane": 0.36, "along b": 0.46, "at 3° from a": 0.7}, "electron_mass_within_layers_mₑ": 0.44, "electron_density_of_states_mass_mₑ": 1.1, "effective_density_of_conduction_states_at_300_K_per_cm3": 2.8e+19, "conduction_bottom_at": "near k = (0.07, 0.39, 0.49)", "distance_to_the_next_conduction_band_eV": 0.0, "hole_mass_mₑ": 0.85, "hole_masses_by_direction_mₑ": {"along a": 0.44, "along b": 1.2, "normal to the ab plane": 2.6}, "hole_mass_within_layers_mₑ": 1.1, "hole_density_of_states_mass_mₑ": 1.7, "effective_density_of_valence_states_at_300_K_per_cm3": 5.6e+19, "valence_top_at": "near k = (0.83, 0, 0.11)", "distance_to_the_next_valence_band_eV": 0.08}, "structure": {"cell": {"a": 17.83, "b": 4.091, "c": 10.64, "beta": 105.42}, "sites": [["Ga", "4i", 0.1438, 0, 0.4163], ["Al", "4i", 0.2448, 0, 0.2966], ["Al", "4i", 0.4352, 0, 0.9126], ["Te", "4i", 0.1559, 0, 0.0535], ["Te", "4i", 0.1571, 0, 0.673], ["Te", "4i", 0.4546, 0, 0.6713]], "relaxed_in": "r²SCAN+rVV10", "starting_structure": "a calculated one from the Open Quantum Materials Database"}, "ground_state": {"method": "r²SCAN+rVV10", "program": "dft", "energy_above_hull_meV_per_atom": 2, "magnetic_order": "none"}, "run_times": {"this_property": ["r²SCAN+rVV10 single point with band energies, 6 runs (12 atoms, 36 k-points): from 10 s (bands at 43 k-points) to 19 s (bands at 263 k-points) on 16 vCPUs (AMD EPYC), summing to 81 s.", "r²SCAN+rVV10 single point with band energies (12 atoms, 36 k-points, bands at 2 k-points): 9 s on 4 vCPUs (AMD EPYC).", "BoltzTraP2, band interpolation and Boltzmann transport (12 atoms, 6 bands, 779 irreducible k-points): 48 s on 4 vCPUs (Intel Xeon).", "Together these used 25 vCPU-minutes."]}}